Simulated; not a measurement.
{"formula": "Ti5In2Sn", "space_group": "I4/mmm", "property": "surface energy and work function", "of": {"face": "(1 1 4)", "termination": "Ti5In2Sn, with Ti5In2Sn at 2.43 Å beneath it as cut"}, "method": {"name": "r²SCAN on a slab", "program": "dft"}, "notes": ["The cut breaks 13.0 Ti–In (3.03 to 3.06 Å), 13.0 Ti–Ti (2.94 to 2.95 Å), 9.8 Ti–Sn (2.94 to 2.95 Å) and 3.3 In–In (2.95 Å) bonds per nm², for the two new faces together.", "The slab is bare and stoichiometric. A learned potential (PET-OMat) chose its cut and starting positions, from which r²SCAN relaxed it.", "The values leave out spin–orbit coupling."], "caution": "Some of these results are doubtful; see the notes after them.", "structure": {"cell": {"a": 4.167, "c": 17.163}, "sites": [["Ti", "2a", 0, 0, 0], ["Ti", "8g", 0, 0.5, 0.1207], ["In", "4e", 0, 0, 0.2487], ["Sn", "2b", 0, 0, 0.5]], "relaxed_in": "r²SCAN", "starting_structure": "a calculated one from the Alexandria database", "slab": {"atoms": 80, "thickness_A": 12.1, "surface_cell": {"a": 5.89, "b": 20.82, "gamma": 90.0}}}, "values": {"surface_energy_J_per_m2": null, "work_function_eV": null}, "ground_state": {"method": "r²SCAN", "program": "dft", "energy_above_hull_meV_per_atom": 8, "magnetic_order": "antiferromagnetic"}, "notes_on_the_results": {"notes": ["The slab, or the cell that it's set against, may not have kept the crystal's state of spins and orbitals. So its figures are unreliable, and none is given as a value.", "The remaining notes are on the crystal's structure and ground state.", "DFT often gives a metal weak moments that the real one lacks, so this one's may not be real."], "on_the_method": {"known_error": "None applies, since it gives no value."}}, "run_times": {"this_property": ["The learned potential PET-OMat, first guess at the structure, which DFT may not use (16 atoms): 9 s on 4 vCPUs (AMD EPYC).", "The learned potential PET-OMat, screening and relaxations of candidate slabs, 3 runs (at most 96 atoms): from 30 s (1 face) to 5.1 min (13 faces) on 16 vCPUs (AMD EPYC), summing to 7.1 min.", "r²SCAN relaxation in a fixed cell, 3 runs (spin-polarised, cell with vacuum): from 44 s (16 atoms, 81 k-points, 4 steps) to 37 min (48 atoms, 27 k-points, 8 steps) on 16 vCPUs, summing to 43 min.", "r²SCAN relaxation in a fixed cell (96 atoms, 15 k-points, spin-polarised, cell with vacuum, 7 steps): 23 min on 32 vCPUs (Intel Xeon).", "r²SCAN single point, 7 runs (spin-polarised): from 46 s (16 atoms, 676 k-points) to 13 min (16 atoms, 810 k-points) on 16 vCPUs, summing to 34 min.", "r²SCAN single point (96 atoms, 28 k-points, spin-polarised, cell with vacuum): 15 min on 32 vCPUs (Intel Xeon).", "Together these used 43 vCPU-hours.", "These runs were for 4 cuts of its faces together."]}}